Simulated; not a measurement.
{"formula": "Rh2Sn", "space_group": "Pnma", "property": "phonon-limited electrical resistivity", "method": {"name": "An attempt at harmonic phonons and their coupling to each spin's electrons by linear response in PBEsol, without spin–orbit coupling", "program": "dft", "known_error": "It leaves out magnons and disorder of the spins, and in our tests it gave 0.24 to 0.79 times the measured resistivities of seven magnets that are ordered at 300 K, and Fe's current a polarisation of 21%, against 77% measured in a film (arXiv:2412.20531)."}, "notes": ["It's in PBEsol since we don't run r²SCAN's linear response on magnets."], "caution": "The crystal's structure or ground state is in some doubt; see the notes after the results.", "structure": {"cell": {"a": 5.544, "b": 4.235, "c": 8.04}, "sites": [["Rh", "4c", 0.0463, 0.25, 0.2245], ["Rh", "4c", 0.1689, 0.25, 0.5694], ["Sn", "4c", 0.1907, 0.25, 0.8988]], "relaxed_in": "r²SCAN", "starting_structure": "a measured one from the Crystallography Open Database"}, "values": {"resistivity_300K_microohm_cm": null}, "ground_state": {"method": "r²SCAN", "program": "dft", "energy_above_hull_meV_per_atom": 0, "magnetic_order": "ferromagnetic", "kind_of_order_is_decided_in_this_method": false}, "notes_on_the_results": {"notes": ["No value is given. PBEsol loses its moments, so the response would be of another state than the ground state's. Either state may be the real one.", "The remaining notes are on the crystal's structure and ground state.", "The magnetic order is undecided, since the lowest states are too close to rank with confidence. DFT often gives a metal weak moments that the real one lacks, so this one's may not be real."]}, "run_times": {"this_property": ["PBEsol single point, 2 runs (12 atoms): 10 s (48 k-points, spin-polarised) and 22 s (490 k-points) on 4 vCPUs (AMD EPYC).", "PBEsol single point (12 atoms, 490 k-points, spin-polarised): 17 s on 16 vCPUs (AMD EPYC).", "PBEsol relaxation (12 atoms, 210 k-points, 7 steps): 16 s on 16 vCPUs (AMD EPYC).", "Together these used 11 vCPU-minutes."]}}